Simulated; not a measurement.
{"formula": "Na2NiH6", "space_group": "Fm-3m", "property": "large polarons", "method": {"name": "r²SCAN, by Fröhlich's model and Feynman's solution of it, from the band masses, the Born charges and the vibrations at Γ", "program": "dft", "known_error": "In our tests on six simple semiconductors and halides, the electrons' coupling lay within 20% of the value that follows from measurements in five (listed by Devreese, arXiv:cond-mat/0004497) and was half of it in CuCl (whose measured phonon we took from memory), and holes, edges of d or f bands and compounds of Pb, Bi or Po weren't tested."}, "notes": ["Masses are in electron masses, at the polar phonons' energy from each band edge, and α is the Fröhlich coupling. The model leaves out short-range forces, which can trap a carrier whatever its α.", "Here k is in the reciprocal vectors of the cell that is given.", "The remaining notes are on the crystal's structure and ground state.", "The gap in r²SCAN is typically 20 to 30% too narrow, by our tests."], "values": {"electron_frohlich_coupling": 2.39, "electron_polaron_binding_meV": 101, "electron_polaron_mass_m_e": 0.86, "hole_frohlich_coupling": 4.31, "hole_polaron_binding_meV": 187, "hole_polaron_mass_m_e": null, "mean_longitudinal_polar_phonon_meV": 41}, "structure": {"cell": {"a": 7.034}, "sites": [["Na", "8c", 0.25, 0.25, 0.25], ["Ni", "4a", 0, 0, 0], ["H", "24e", 0.2118, 0, 0]], "relaxed_in": "r²SCAN", "starting_structure": "a calculated one from the Alexandria database"}, "ground_state": {"method": "r²SCAN", "program": "dft", "energy_above_hull_meV_per_atom": 0, "magnetic_order": "none"}, "notes_on_the_results": {"notes": ["ε∞ is 3.16 and ε₀ is 6.75, and 1/ε∞ − 1/ε₀, as a mean over directions, is 0.168. The longitudinal polar modes that screen most lie between 29 and 230 meV. One mean stands for them only roughly.", "Electrons, at X: the conductivity mass is 0.53, and α uses ⟨√m⟩² = 0.53. Summed over the polar modes, α is 2.39, and with a mean phonon of 41 meV the length √(ħ/2mω) is 13.3 Å. The polaron is bound by 101 meV, and its mass is 0.86.", "Holes, at a point near k = (0.39, 0.39, 0): the conductivity mass is 1.6, and α uses ⟨√m⟩² = 1.7. Summed over the polar modes, α is 4.31, and with a mean phonon of 41 meV the length √(ħ/2mω) is 7.4 Å. The polaron is bound by 187 meV, and its mass is 6.2. With the band's anisotropy, the coupling adds to the polaron's mass, to first order, as α = 5.56 would in a round band. By direction and band, the masses run from about 0.69 to 11 or more, so one mass stands for them only roughly. The polaron's mass counts as no value, since at so strong a coupling it rises steeply with any error in α, and the carrier may trap itself.", "Each band within 0.12 eV of an edge is calculated out to 0.4 Å⁻¹ from it, and interpolated smoothly between the calculated directions. The conductivity mass is from the carriers' mean squared speed in those bands, by Boltzmann's weights. Their kT is set to two fifths of the phonons' energy, so that a parabolic band's current would be carried at that energy.", "For the coupling and the range of masses, a band is taken as a parabola in each direction, which understates α and the polaron's mass where it flattens further out. Where it doesn't reach the phonons' energy, the parabola is fitted where it comes nearest to that, and is rough. In the coupling, a split-off band counts by its Boltzmann factor at 300 K, or is left out if it's over 0.04 eV away and flat in some direction. A polaron's mass is the conductivity mass times the factor that Feynman's whole solution gives for the ellipsoid that best fits its band."]}, "run_times": {"this_property": ["r²SCAN DFPT Γ-point phonons, permittivity and Born charges with their ground state (9 atoms, 5×5×5 k-mesh, 6×6×6 k-mesh for the field's response in a reduced basis): 72 s on 4 vCPUs (AMD EPYC).", "r²SCAN single point with band energies, 3 runs (9 atoms, 5×5×5 k-mesh): from 2 s (bands at 1 k-point) to 5 s (bands at 56 k-points) on 4 vCPUs, summing to 10 s.", "Together these used 5.5 vCPU-minutes."]}}